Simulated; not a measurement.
{"formula": "Rb3Pm2ErO6", "space_group": "C2/m", "property": "Bader charges", "method": {"name": "r²SCAN, with Bader's analysis of the density", "program": "our DFT code", "known_error": "In our tests on ten compounds of lanthanides with 4f in the core, our DFT code's charge on the lanthanide was 0.03 to 0.08 e higher than VASP's, and no other element's differed by more."}, "notes": ["A Bader charge is not an oxidation state: in a salt it's usually smaller, and in an alloy it also counts how the atoms share the space.", "Our own script averages the atoms' charges, and gives any maximum of the density on a bond between two like atoms of a non-metal or metalloid to those atoms.", "The remaining notes are on the crystal's structure and ground state.", "Pm and Er are calculated as trivalent, with their 4f electrons held in the core, so those moments and levels are left out. Their PAW files are pslibrary's, regenerated with an added f projector that was set by agreement with VASP.", "The gap in r²SCAN is usually too narrow, but the 4f levels that are left out, above all Pr's and Tb's, can really lie inside a wide gap, and make the real one narrower still."], "values": {"mean_charges_e": {"Rb": 0.8, "Pm": 2.11, "Er": 2.13, "O": -1.46}, "mean_basin_volumes_Å3": {"Rb": 23.6, "Pm": 16.6, "Er": 13.2, "O": 16.2}}, "structure": {"cell": {"a": 6.155, "b": 10.66, "c": 6.846, "beta": 107.43}, "sites": [["Rb", "2a", 0, 0, 0], ["Rb", "4g", 0, 0.3345, 0], ["Pm", "4h", 0, 0.1667, 0.5], ["Er", "2d", 0, 0.5, 0.5], ["O", "4i", 0.238, 0, 0.6787], ["O", "8j", 0.2203, 0.3392, 0.6786]], "relaxed_in": "r²SCAN", "starting_structure": "a calculated one from the Alexandria database"}, "ground_state": {"method": "r²SCAN", "program": "our DFT code", "energy_above_hull_meV_per_atom": 6, "magnetic_order_without_4f_moments": "none"}, "run_times": {"this_property": ["Our DFT code, r²SCAN single point with Bader charges (12 atoms, 180 k-points): 12 s on 4 vCPUs (AMD EPYC)."]}}